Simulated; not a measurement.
{"formula": "K2PbZr3O8", "space_group": "R3m", "property": "effective masses", "method": {"name": "r²SCAN without spin–orbit coupling or phonons, as the bare bands' conductivity masses, averaged over each edge's carriers at 300 K", "program": "The DFT code and BoltzTraP2 26.3.1", "known_error": "In our tests against HSE06 with spin–orbit coupling, r²SCAN's mean masses were 8% off for the electrons of 12 semiconductors and 13% off for the holes of nine, which were mostly too light."}, "notes": ["A carrier's mass is the harmonic mean over directions.", "The distance to the next band is the least at one k-point, among the states within 0.1 eV of the edge.", "Spin–orbit coupling on its heavy atoms can change the masses markedly.", "Coordinates of k are in the reciprocal axes of the conventional cell.", "The remaining notes are on the crystal's structure and ground state.", "The gap in r²SCAN is typically 20 to 30% too narrow, by our tests.", "With spin–orbit coupling a gap in r²SCAN is usually too narrow, so it needn't be nearer the real one than the gap without."], "structure": {"cell": {"a": 6.504, "c": 19.363}, "sites": [["K", "3a", 0, 0, 0], ["K", "3a", 0, 0, 0.3682], ["Pb", "3a", 0, 0, 0.6096], ["Zr", "9b", 0.1693, 0.8307, 0.8309], ["O", "3a", 0, 0, 0.2239], ["O", "3a", 0, 0, 0.7814], ["O", "9b", 0.147, 0.853, 0.1111], ["O", "9b", 0.1775, 0.8225, 0.5573]], "relaxed_in": "r²SCAN", "starting_structure": "a calculated one from the Alexandria database"}, "values": {"electron_mass_mₑ": 1.9, "electron_masses_by_direction_mₑ": {"in the ab plane": 1.8, "along c": 2.2}, "electron_density_of_states_mass_mₑ": 2.9, "effective_density_of_conduction_states_at_300_K_per_cm3": 1.2e+20, "conduction_bottom_at": "Γ", "distance_to_the_next_conduction_band_eV": 0.0, "hole_mass_mₑ": 2.1, "hole_masses_by_direction_mₑ": {"in the ab plane": 6.2, "along c": 0.93}, "hole_density_of_states_mass_mₑ": 5.5, "effective_density_of_valence_states_at_300_K_per_cm3": 3.3e+20, "valence_top_at": "near k = (0, 0.17, 1.48)", "distance_to_the_next_valence_band_eV": 0.42}, "ground_state": {"method": "r²SCAN", "program": "dft", "energy_above_hull_meV_per_atom": 69, "magnetic_order": "none"}, "notes_on_the_results": {"notes": ["Two bands meet at the conduction bottom, to within 5 meV."]}, "run_times": {"this_property": ["r²SCAN single point with band energies, 2 runs (14 atoms, 50 k-points): 6 s (bands at 1 k-point) and 16 s (bands at 32 k-points) on 4 vCPUs (Intel Xeon).", "r²SCAN single point with band energies, 4 runs (14 atoms, 50 k-points): from 20 s (bands at 214 k-points) to 36 s (bands at 320 k-points) on 16 vCPUs (Intel Xeon), summing to 1.9 min.", "BoltzTraP2, band interpolation and Boltzmann transport (14 atoms, 5 bands, 418 irreducible k-points): 6 s on 4 vCPUs (AMD EPYC).", "Together these used 32 vCPU-minutes."]}}